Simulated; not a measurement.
{"title": "HF splitting its H–F bond over HfF₅ and O, with a second HF as the proton's relay, on fluorinated monoclinic HfO₂(-111), with 18.3 F per nm²", "sort": "a cation's further halogenation", "process": "chemical etching, by neutral molecules or atoms in a vacuum, with no ions, light or solvent", "equation": "*HfF₅ + *O + HF(g) + HF(g) → *HfF₅–F + *O–H + HF(g)", "notation": "A star marks an atom that is bound to the rest of the solid, a dot a dangling bond, and (g) one molecule or atom in the gas. A cation is written with every halogen that touches it, shared ones included, and without its other anions, so that isn't its valence.", "surface": "fluorinated monoclinic HfO₂(-111), with 18.3 F per nm².", "molecules": ["HF, hydrogen fluoride"], "series": [{"series": "A molecule parts over two of the surface's atoms (the etchant: HF; the surface: fluorinated monoclinic HfO₂(-111), with 18.3 F per nm²; the site: 1; the cation's halogens: F₅; the atoms to which its halves are drawn: Hf and O)", "what_changes": "the proton's relay", "here": "HF"}, {"series": "A molecule parts over two of the surface's atoms (the etchant: HF; the proton's relay: HF; the cation's halogens: F₅; the atoms to which its halves are drawn: a cation and O)", "what_changes": "the surface and its site", "here": "fluorinated monoclinic HfO₂(-111), with 18.3 F per nm²; site 1, Hf and O"}], "method": {"slab": "The slab was cut from the bulk crystal, with 3 trilayers, of which the lowest is held. Some of the top layer's O were each exchanged for two F, at places that were sought with the learned potential PET-MAD and ranked in r²SCAN+rVV10. That layer is an oxyfluoride, with about a quarter of the F below the surface. Its back has the same ending, which is held too. For this record DFT relaxed all but the 48 held atoms of the slab's 132 (Hf₃₆O₄₈F₄₈), in a periodic cell of 11.87 by 12.09 Å at 114° (1.31 nm²) that is 27.5 Å high.", "dft": "Plane-wave PAW DFT, with a cutoff of 570 eV (around which the plane waves fade out), the Γ point alone, Gaussian smearing of 0.01 eV and a dipole correction. Each gas is one molecule in a box, at the same cutoff. Structures were converged on r²SCAN+rVV10's own forces, to 0.03 eV/Å unless a doubt says otherwise, by our optimiser, in which a learned potential only chooses the next point. Each energy is then a single point with a search for lower electronic states, magnetic ones included. The values in HSE06-D3(BJ), rev-vdW-DF2, RPBE and ωB97M-V are such single points on r²SCAN+rVV10's structures, and not those methods' own minima or saddles. RPBE has no dispersion term, so can put a state that dispersion binds, as it does a large adsorbed molecule, far too high.", "search": "Paths were searched with the potential PET-MAD (PET-MAD-S 1.6, learned from r²SCAN without spin), with D3(BJ) added. From 3 choices of reacting atoms it relaxed 214 poses with the bonds half made, tried to climb from 30 of them to saddles, and drove the bonds from 16 other starts, and found 13 paths, repeats included. 4 of the lowest paths were then tried in DFT. The record gives one that runs downhill from the gas if there is one, and otherwise the lowest, preferring those without side reactions. Each saddle has a negative curvature in DFT, and was followed down on both sides. A lower path, or another reaction altogether, may exist. Any barrier between the gas and the path's start wasn't searched for in DFT. Beside those counts, a second search from 38 new starts, with another learned potential, offered DFT one further path. The path that is given came from it. The lowest product was also sought by a second search, from new starts.", "zero_point_terms": "They are harmonic, from the vibrations of 11 atoms at and around the reacting bonds, with all the others held.", "warnings": "The optimiser's points go through the program's interface for dynamics, which can warn of a trajectory's energy whenever the search jumps to an unrelated structure. A real change of electronic state at a given structure shows against its single point, and is then listed as a doubt."}, "known_errors": ["This sort of step hasn't been checked against measurements. Where 17 saddles from the same search were set against experiments, mostly for small molecules on silicon and metals, r²SCAN+rVV10's energy from the gas was off by 0.38 eV on average (70% of their mean size), and too low in 16.", "In a random 44 steps with a whole barrier, a harder search from another seed moved that by a mean 0.04 eV (3%), and lowered no highest saddle by over 0.05 eV, but in two it found only a barrier 0.3 or 0.5 eV (5 or 48%) higher. Of eight with a partial or stray path, it lowered one by 1.05 eV (75% of those barriers' mean). Of 11 with no barrier, it gave a saddle in one. ", "Energies are electronic ones, extrapolated to no smearing, with no zero-point, thermal or entropy terms and no spin–orbit coupling. They hold for this slab and coverage, and the slab's size wasn't varied for this case."], "doubts": ["Some of these results are doubtful; see the notes after them."], "reacting_bonds": {"mechanism_searched": "The molecule's F goes to Hf. Its H goes to O. The proton goes by way of a second HF, which takes it and gives up one of its own.", "site_and_mechanism": "over two bonded atoms", "bonds_to_form": ["Hf112–F133", "F135–H134", "O109–H136"], "bonds_to_break": ["F133–H134", "F135–H136"], "bonds_free_to_break_or_stay": ["Hf112–O109"]}, "outcome": "Three saddles were found on the path. The step's largest rise is from the adsorbed complex to the products apart. The reacting atom loses a halogen on the way, so the path doesn't end in the named product.", "values": [{"quantity": "barrier, on a path to another product"}, {"quantity": "saddle's energy from the gas, on a path to another product"}, {"quantity": "reverse barrier, on a path to another product"}, {"quantity": "largest rise, with further reactions", "definition": "Each method's own largest rise from one state to a later one, between the reactants and the products, among the states that it calculated. In r²SCAN+rVV10 it's from the adsorbed complex to the products apart. It isn't that of the equation as written, since other bonds have changed too (in the surface after the step, Hf112–F122 parted).", "eV": {"r²SCAN+rVV10": 1.71, "HSE06-D3(BJ)": 1.66, "rev-vdW-DF2": 1.52, "RPBE": 1.27, "ωB97M-V": 1.6}, "agreement": "The slab's 4 methods with dispersion span 0.19 eV, or 11% of r²SCAN+rVV10's value.", "zero_point_term_to_add_eV": {"r²SCAN+rVV10": -0.02}}, {"quantity": "adsorption energy", "definition": "The energy of the adsorbed complex less that of the reactants apart. It's negative where the gas binds, before it reacts. Only places near the reacting sites were searched.", "eV": {"r²SCAN+rVV10": -1.64, "HSE06-D3(BJ)": -1.39, "rev-vdW-DF2": -1.22, "RPBE": -0.05, "ωB97M-V": -1.48}, "agreement": "The slab's 4 methods with dispersion agree on the sign, and span 0.42 eV, or 26% of r²SCAN+rVV10's value. RPBE, without dispersion, has the same sign as r²SCAN+rVV10.", "zero_point_term_to_add_eV": {"r²SCAN+rVV10": 0.16}}, {"quantity": "reaction energy, with further reactions", "definition": "The energy of the products apart less that of the reactants apart. It's negative where the step releases energy. The surface after was relaxed from this path's end, and may not be in its lowest form. It isn't that of the equation as written, since other bonds have changed too (in the surface after the step, Hf112–F122 parted).", "eV": {"r²SCAN+rVV10": 0.06, "HSE06-D3(BJ)": 0.27, "rev-vdW-DF2": 0.3, "RPBE": 0.88, "ωB97M-V": 0.13}, "agreement": "The slab's 4 methods with dispersion agree on the sign, and span 0.24 eV. RPBE, without dispersion, has the same sign as r²SCAN+rVV10.", "zero_point_term_to_add_eV": {"r²SCAN+rVV10": 0.14}}, {"quantity": "reaction energy before anything leaves, with further reactions", "definition": "The energy of the path's end less that of the reactants apart. It isn't that of the equation as written, since other bonds have changed too (in the path's end, Hf112–F122 parted).", "eV": {"r²SCAN+rVV10": -0.47, "HSE06-D3(BJ)": -0.14, "rev-vdW-DF2": -0.13, "RPBE": 0.86, "ωB97M-V": -0.35}, "agreement": "The slab's 4 methods with dispersion agree on the sign, and span 0.34 eV, or 72% of r²SCAN+rVV10's value. RPBE, without dispersion, has the opposite sign to r²SCAN+rVV10.", "zero_point_term_to_add_eV": {"r²SCAN+rVV10": 0.2}}, {"quantity": "desorption energy of what leaves, with further reactions", "definition": "The energy of the products apart less that of the path's end. It includes the surface's relaxation afterwards, and no barrier to it was searched for. It isn't that of the equation as written, since other bonds have changed too (in the surface after the step, Hf112–F122 parted; in the path's end, Hf112–F122 parted).", "eV": {"r²SCAN+rVV10": 0.53, "HSE06-D3(BJ)": 0.41, "rev-vdW-DF2": 0.43, "RPBE": 0.02, "ωB97M-V": 0.48}, "agreement": "The slab's 4 methods with dispersion agree on the sign, and span 0.12 eV, or 23% of r²SCAN+rVV10's value.", "zero_point_term_to_add_eV": {"r²SCAN+rVV10": -0.06}}], "notes": ["Where two minima follow each other on the path, the saddle between them wasn't located. They can differ in conformation or in bonding.", "A separate search over sites and conformers found no product of this equation alone that lies more than 0.05 eV below this path's."], "states": {"about": "All of these are r²SCAN+rVV10's, unless a key names another method. An atom's number is its place in the cell, and a bonded neighbour is any atom within about 1.3 times the sum of the covalent radii, which at a saddle can be a mere contact. Energies count from the surface before the step, with any arriving gas far away. An imaginary wavenumber is from DFT's curvature along a direction that the optimiser's model gave, so its size is a lower limit. Stiff vibrations are the harmonic ones above 1300 cm⁻¹, of the atoms around the reacting bonds alone. A slab's gap and edges are those of the whole thin slab at its k-points, surface states and underside included, so they aren't the material's own. Where a molecule has no bound empty level, its LUMO is a state of its box. The dipole is the whole cell's, and is positive where its positive end is on top.", "in_order": [{"state": "the surface before the step", "is": "a minimum", "lengths_Å": {"Hf112–O109": 2.02}, "bonded_neighbours_Å": {"O109": "Hf104 1.96, Hf112 2.02, Hf107 2.14", "Hf112": "F131 1.89, F102 2.18, F119 2.21, F122 2.32, F116 2.42, O109 2.02, O89 2.15, O86 2.17"}, "bader_charges_e": {"O109": -1.3, "Hf112": 2.82}, "gap_eV": {"r²SCAN+rVV10": 5.26, "HSE06-D3(BJ)": 6.45}, "band_edges_from_the_vacuum_eV": {"r²SCAN+rVV10": {"highest_filled": -9.73, "lowest_empty": -4.48}, "HSE06-D3(BJ)": {"highest_filled": -10.62, "lowest_empty": -4.17}}, "dipole_e_Å": 0.02}, {"state": "the first arriving gas", "is": "a molecule of HF", "lengths_Å": {"F133–H134": 0.92}, "stiff_vibrations_per_cm": [4095], "bonded_neighbours_Å": {"F133": "H134 0.92", "H134": "F133 0.92"}, "bader_charges_e": {"F133": -0.72, "H134": 0.72}, "homo_lumo_gap_eV": {"r²SCAN+rVV10": 9.73, "HSE06-D3(BJ)": 10.74}}, {"state": "the second arriving gas", "is": "a molecule of HF", "lengths_Å": {"F135–H136": 0.92}, "stiff_vibrations_per_cm": [4095], "bonded_neighbours_Å": {"F135": "H136 0.92", "H136": "F135 0.92"}, "bader_charges_e": {"F135": -0.72, "H136": 0.72}, "homo_lumo_gap_eV": {"r²SCAN+rVV10": 9.73, "HSE06-D3(BJ)": 10.74}}, {"state": "the adsorbed complex", "is": "a minimum off the path, the lowest that was found with the gas whole, which may lie at another site", "energy_eV": -1.64, "lengths_Å": {"F135–H134": 6.78, "F133–H134": 1.01, "F135–H136": 1.02, "F135–Hf104": 2.22, "F133–Hf103": 2.25}, "stiff_vibrations_per_cm": [2387, 2529], "bonded_neighbours_Å": {"Hf103": "O110 1.96, O82 2.05, O92 2.28, F124 2.01, F115 2.06, F95 2.14, F133 2.25, F100 2.35", "Hf104": "O109 1.96, O83 2.06, O91 2.28, F125 2.03, F117 2.08, F94 2.13, F135 2.22, F101 2.36", "F133": "H134 1.01, Hf103 2.25", "H134": "F133 1.01", "F135": "H136 1.02, Hf104 2.22", "H136": "F135 1.02"}, "bader_charges_e": {"Hf103": 2.81, "Hf104": 2.81, "F133": -0.75, "H134": 0.75, "F135": -0.75, "H136": 0.75, "sum over the atoms from the gas": 0.01}, "gap_eV": {"r²SCAN+rVV10": 5.2, "HSE06-D3(BJ)": 6.4}, "dipole_e_Å": 0.0, "other_bonds_since_the_reactants": "Hf103–F133 and Hf104–F135 formed, and Hf108–F126 parted"}, {"state": "the path's start", "is": "a minimum", "energy_eV": -1.45, "lengths_Å": {"Hf112–F133": 3.95, "F135–H134": 1.33, "O109–H136": 5.1, "F133–H134": 1.01, "F135–H136": 0.98, "Hf112–O109": 2.01}, "other_bonds_since_the_reactants": "Hf104–F133 formed"}, {"state": "saddle 1", "is": "a saddle", "energy_eV": -0.81, "lengths_Å": {"Hf112–F133": 2.96, "F135–H134": 1.61, "O109–H136": 4.25, "F133–H134": 0.95, "F135–H136": 0.94, "Hf112–O109": 2.03}, "angles_deg": {"H134–F133–Hf112": 117, "O109–Hf112–F133": 59, "F133–H134–F135": 160, "H136–F135–H134": 97, "F135–H136–O109": 101, "Hf112–O109–H136": 90}, "imaginary_wavenumber_per_cm": 44, "stiff_vibrations_per_cm": [3513, 3831], "bonded_neighbours_Å": {"O109": "Hf104 1.94, Hf112 2.03, Hf107 2.10", "Hf112": "F131 1.89, F102 2.19, F119 2.19, F122 2.23, F116 2.49, O109 2.03, O89 2.17, O86 2.20", "F133": "H134 0.95", "H134": "F133 0.95", "F135": "H136 0.94", "H136": "F135 0.94"}, "bader_charges_e": {"O109": -1.29, "Hf112": 2.83, "F133": -0.77, "H134": 0.76, "F135": -0.73, "H136": 0.75}, "gap_eV": {"r²SCAN+rVV10": 5.23, "HSE06-D3(BJ)": 6.42}, "dipole_e_Å": 0.03}, {"state": "intermediate 1", "is": "a minimum", "energy_eV": -0.89, "lengths_Å": {"Hf112–F133": 2.36, "F135–H134": 1.47, "O109–H136": 3.85, "F133–H134": 0.97, "F135–H136": 0.95, "Hf112–O109": 2.04}, "other_bonds_since_the_reactants": "Hf106–F125 parted"}, {"state": "saddle 2", "is": "a saddle", "energy_eV": -0.79, "lengths_Å": {"Hf112–F133": 2.32, "F135–H134": 1.43, "O109–H136": 3.71, "F133–H134": 0.98, "F135–H136": 0.96, "Hf112–O109": 2.03}, "angles_deg": {"H134–F133–Hf112": 123, "O109–Hf112–F133": 71, "F133–H134–F135": 165, "H136–F135–H134": 96, "F135–H136–O109": 109, "Hf112–O109–H136": 88}, "imaginary_wavenumber_per_cm": 55, "stiff_vibrations_per_cm": [2879, 3386], "bonded_neighbours_Å": {"O109": "Hf104 1.95, Hf112 2.03, Hf107 2.08", "Hf112": "F131 1.93, F119 2.20, F122 2.25, F102 2.30, F133 2.32, F116 2.47, O109 2.03, O86 2.20, O89 2.20", "F133": "H134 0.98, Hf112 2.32", "H134": "F133 0.98", "F135": "H136 0.96", "H136": "F135 0.96"}, "bader_charges_e": {"O109": -1.29, "Hf112": 2.84, "F133": -0.76, "H134": 0.76, "F135": -0.74, "H136": 0.76}, "gap_eV": {"r²SCAN+rVV10": 5.12, "HSE06-D3(BJ)": 6.32}, "dipole_e_Å": 0.21, "other_bonds_since_the_reactants": "O81–Hf108, O90–Hf108 and Hf106–F125 parted"}, {"state": "intermediate 2", "is": "a minimum", "energy_eV": -1.31, "lengths_Å": {"Hf112–F133": 2.13, "F135–H134": 1.25, "O109–H136": 3.07, "F133–H134": 1.06, "F135–H136": 1.01, "Hf112–O109": 2.01}, "stiff_vibrations_per_cm": [1370, 1847, 2677], "bonded_neighbours_Å": {"O109": "Hf104 1.99, Hf112 2.01, Hf107 2.10", "Hf112": "O109 2.01, O86 2.04, O89 2.15, F133 2.13, F119 2.22, F131 2.22, F102 2.28, F116 2.30, F122 2.68", "F133": "H134 1.06, Hf112 2.13", "H134": "F133 1.06, F135 1.25", "F135": "H136 1.01, H134 1.25", "H136": "F135 1.01"}, "bader_charges_e": {"O109": -1.3, "Hf112": 2.84, "F133": -0.74, "H134": 0.75, "F135": -0.73, "H136": 0.76}, "gap_eV": {"r²SCAN+rVV10": 5.11, "HSE06-D3(BJ)": 6.31}, "dipole_e_Å": 0.37, "other_bonds_since_the_reactants": "Hf103–F129 and Hf108–F131 formed, and O81–Hf108, O90–Hf108, F96–Hf108 and Hf106–F125 parted"}, {"state": "intermediate 3", "is": "a minimum", "energy_eV": -1.3, "lengths_Å": {"Hf112–F133": 2.13, "F135–H134": 1.24, "O109–H136": 2.96, "F133–H134": 1.06, "F135–H136": 1.01, "Hf112–O109": 2.02}, "other_bonds_since_the_reactants": "Hf103–F129 and Hf108–F131 formed, and O81–Hf108, O90–Hf108, F96–Hf108, Hf106–F125, Hf107–F124 and Hf112–F122 parted"}, {"state": "saddle 3", "is": "a saddle", "energy_eV": -0.37, "lengths_Å": {"Hf112–F133": 2.06, "F135–H134": 1.07, "O109–H136": 1.24, "F133–H134": 1.22, "F135–H136": 1.14, "Hf112–O109": 2.12}, "angles_deg": {"H134–F133–Hf112": 118, "O109–Hf112–F133": 80, "F133–H134–F135": 156, "H136–F135–H134": 90, "F135–H136–O109": 167, "Hf112–O109–H136": 107}, "imaginary_wavenumber_per_cm": 681, "stiff_vibrations_per_cm": [1336, 1606, 2160], "bonded_neighbours_Å": {"O109": "H136 1.24, Hf104 2.09, Hf112 2.12, Hf107 2.20", "Hf112": "O86 2.05, O109 2.12, O89 2.17, F133 2.06, F119 2.20, F131 2.21, F102 2.23, F116 2.29", "F133": "H134 1.22, Hf112 2.06", "H134": "F135 1.07, F133 1.22", "F135": "H134 1.07, H136 1.14", "H136": "F135 1.14, O109 1.24"}, "bader_charges_e": {"O109": -1.33, "Hf112": 2.84, "F133": -0.72, "H134": 0.74, "F135": -0.7, "H136": 0.68}, "gap_eV": {"r²SCAN+rVV10": 5.09, "HSE06-D3(BJ)": 6.29}, "dipole_e_Å": 0.26, "other_bonds_since_the_reactants": "Hf98–F122, Hf103–F129 and Hf108–F131 formed, and O90–Hf108, Hf106–F125 and Hf112–F122 parted"}, {"state": "the path's end", "is": "a minimum", "energy_eV": -0.47, "lengths_Å": {"Hf112–F133": 1.96, "F135–H134": 0.95, "O109–H136": 1.03, "F133–H134": 1.56, "F135–H136": 1.49, "Hf112–O109": 2.15}, "stiff_vibrations_per_cm": [1351, 2580, 3462], "bonded_neighbours_Å": {"O109": "H136 1.03, Hf104 2.12, Hf112 2.15, Hf107 2.24", "Hf112": "F133 1.96, F119 2.19, F102 2.20, F131 2.20, F116 2.28, O86 2.08, O109 2.15, O89 2.20", "F133": "Hf112 1.96", "H134": "F135 0.95", "F135": "H134 0.95", "H136": "O109 1.03"}, "bader_charges_e": {"O109": -1.34, "Hf112": 2.85, "F133": -0.71, "H134": 0.76, "F135": -0.73, "H136": 0.68}, "gap_eV": {"r²SCAN+rVV10": 5.09, "HSE06-D3(BJ)": 6.29}, "dipole_e_Å": 0.22, "other_bonds_since_the_reactants": "Hf98–F122, Hf103–F129 and Hf108–F131 formed, and O90–Hf108, Hf106–F125 and Hf112–F122 parted"}, {"state": "the surface after the step", "is": "a minimum", "lengths_Å": {"Hf112–F133": 1.92, "O109–H136": 0.98, "Hf112–O109": 2.15}, "stiff_vibrations_per_cm": [3480], "bonded_neighbours_Å": {"O109": "H136 0.98, Hf104 2.12, Hf112 2.15, Hf107 2.24", "Hf112": "F133 1.92, F131 2.19, F119 2.19, F102 2.20, F116 2.25, O86 2.11, O109 2.15, O89 2.24", "F133": "Hf112 1.92", "H136": "O109 0.98"}, "bader_charges_e": {"O109": -1.31, "Hf112": 2.83, "F133": -0.68, "H136": 0.67}, "gap_eV": {"r²SCAN+rVV10": 5.11, "HSE06-D3(BJ)": 6.3}, "band_edges_from_the_vacuum_eV": {"r²SCAN+rVV10": {"highest_filled": -9.52, "lowest_empty": -4.41}, "HSE06-D3(BJ)": {"highest_filled": -10.4, "lowest_empty": -4.09}}, "dipole_e_Å": 0.14, "other_bonds_since_the_reactants": "Hf98–F122, Hf103–F129 and Hf108–F131 formed, and O81–Hf108, O90–Hf108, Hf106–F125 and Hf112–F122 parted"}, {"state": "the leaving gas", "is": "a molecule of HF", "lengths_Å": {"F135–H134": 0.92}, "stiff_vibrations_per_cm": [4094], "bonded_neighbours_Å": {"H134": "F135 0.92", "F135": "H134 0.92"}, "bader_charges_e": {"H134": 0.72, "F135": -0.72}, "homo_lumo_gap_eV": {"r²SCAN+rVV10": 9.73, "HSE06-D3(BJ)": 10.74}}]}, "structures": {"about": "Positions in Å of the reacting groups and the atoms that hold them, with the vacuum along +z. The minima and saddles are r²SCAN+rVV10's. The slab is periodic in its plane, so two bonded atoms may be printed a cell apart.", "the path's start": "Hf104 10.08 -0.36 14.70; Hf107 7.51 1.90 14.72; O109 9.59 1.53 14.81; Hf112 10.45 3.33 15.00; F133 9.49 -0.04 16.82; H134 9.63 -0.75 17.53; F135 9.80 -1.76 18.38; H136 9.95 -2.56 17.82", "saddle 1": "Hf104 10.02 -0.40 14.59; Hf107 7.52 1.88 14.73; O109 9.58 1.49 14.72; Hf112 10.45 3.29 15.07; F133 10.00 1.34 17.27; H134 10.75 1.12 17.80; F135 12.05 0.33 18.33; H136 12.09 -0.30 17.65", "saddle 2": "Hf104 9.94 -0.42 14.62; Hf107 7.52 1.91 14.69; O109 9.55 1.48 14.76; Hf112 10.45 3.26 15.14; F133 10.02 2.21 17.15; H134 10.71 1.75 17.68; F135 11.58 0.79 18.29; H136 11.44 0.10 17.64", "saddle 3": "Hf104 9.98 -0.37 14.61; Hf107 7.46 2.03 14.67; O109 9.52 1.55 15.29; Hf112 10.63 3.34 15.03; F133 10.26 3.43 17.05; H134 9.86 2.42 17.59; F135 9.48 1.41 17.65; H136 9.45 1.36 16.51", "the path's end": "Hf104 9.98 -0.39 14.61; Hf107 7.44 2.05 14.68; O109 9.52 1.55 15.32; Hf112 10.65 3.36 15.06; F133 10.25 3.42 16.97; H134 9.81 2.22 17.87; F135 9.47 1.32 17.83; H136 9.47 1.39 16.34"}, "notes_on_the_results": {"doubts": ["By intermediate 2, Hf103–F129 formed too. The equation doesn't show that, and the energies include it.", "By the path's end, Hf112–F122 parted too. The equation doesn't show that, and the energies include it.", "In the adsorbed complex, from which the barrier counts, the gas is bonded to Hf103 and Hf104 and not to the reacting site. It binds there by 1.64 eV in r²SCAN+rVV10, so much of that value may be its release, and not the reaction's own barrier."]}, "run_times": ["search for the step's paths with the learned potential PET-MAD and D3(BJ) (136 atoms): 9,880 s on 16 vCPUs (AMD EPYC).", "starts for a second search with the learned potential PET-MAD and D3(BJ) (136 atoms): 347 s on 8 vCPUs (Intel Xeon).", "searches for saddles and their ends with a learned potential, and not DFT (136 atoms): 322 s on one shared H100.", "single points on a second search's paths with the learned potential PET-MAD and D3(BJ) (136 atoms): 166 s on 4 vCPUs (AMD EPYC).", "r²SCAN+rVV10 relaxation, with the learned potential PET-MAD choosing the steps, 8 runs (132 to 136 atoms): 46 to 301 s each on 16 vCPUs (AMD EPYC).", "r²SCAN+rVV10 single point, with a search for lower electronic states, 16 runs (132 to 136 atoms): 107 to 279 s each on 16 vCPUs (AMD EPYC).", "r²SCAN+rVV10 relaxation of a molecule in the DFT code, with the learned potential PET-MAD choosing the steps, 2 runs (2 atoms): 11 to 23 s each on 8 vCPUs (AMD EPYC).", "r²SCAN+rVV10 single point of a molecule in the DFT code, with a search for lower electronic states, 2 runs (2 atoms): 17 to 22 s each on 8 vCPUs (AMD EPYC).", "r²SCAN+rVV10 search for saddles and their ends in the DFT code, with the learned potential PET-MAD choosing the steps (136 atoms): 3,733 s on 16 vCPUs (AMD EPYC).", "search for the lowest product with the learned potential PET-MAD and D3(BJ), 2 runs (134 to 136 atoms): 398 to 460 s each on 16 vCPUs (AMD EPYC, Intel Xeon).", "first guesses at the step's saddles with the learned potential PET-MAD and D3(BJ) (134 atoms): 271 s on 16 vCPUs (Intel Xeon).", "relaxations with a learned potential, and not DFT (134 atoms): 62 s on one shared H100.", "checks of the proposed structures with the learned potential PET-MAD and D3(BJ) (134 atoms): 42 s on 8 vCPUs (AMD EPYC).", "rev-vdW-DF2 single point of a molecule in the DFT code, with a search for lower electronic states, 2 runs (2 atoms): 9 to 19 s each on 8 vCPUs (AMD EPYC).", "RPBE single point of a molecule in the DFT code, with a search for lower electronic states, 2 runs (2 atoms): 6 to 11 s each on 8 vCPUs (AMD EPYC).", "HSE06-D3(BJ) single point of a molecule in the DFT code, with a search for lower electronic states, 2 runs (2 atoms): 12 to 19 s each on 8 vCPUs (AMD EPYC).", "ωB97M-V single point of a molecule in the DFT code, with a search for lower electronic states, 2 runs (2 atoms): 30 to 55 s each on 8 vCPUs (AMD EPYC).", "rev-vdW-DF2 single point, with a search for lower electronic states, 2 runs (132 to 136 atoms): 54 to 83 s each on 16 vCPUs (AMD EPYC).", "RPBE single point, with a search for lower electronic states, 2 runs (132 to 136 atoms): 40 to 81 s each on 16 vCPUs (AMD EPYC).", "HSE06-D3(BJ) single point, with a search for lower electronic states (132 atoms): 24 s on one H100.", "ωB97M-V single point, with a search for lower electronic states, 2 runs (132 to 136 atoms): 52 to 57 s each on one H200.", "rev-vdW-DF2 single points on 6 structures in the DFT code, with a search for lower electronic states (136 atoms): 599 s on 16 vCPUs (AMD EPYC).", "RPBE single points on 6 structures in the DFT code, with a search for lower electronic states (136 atoms): 497 s on 16 vCPUs (AMD EPYC).", "HSE06-D3(BJ) single points on 6 structures in the DFT code, with a search for lower electronic states (136 atoms): 132 s on one H200.", "ωB97M-V single points on 6 structures in the DFT code, with a search for lower electronic states (136 atoms): 357 s on one H100.", "r²SCAN+rVV10 force constants by finite differences in the DFT code, 8 runs (132 to 136 atoms): 1,030 to 2,196 s each on 16 vCPUs (AMD EPYC 9755, Intel Xeon 6975P-C, Intel Xeon Platinum 8488C).", "r²SCAN+rVV10 force constants by finite differences in the DFT code, 2 runs (2 atoms): 25 to 45 s each on 8 vCPUs (AMD EPYC).", "HSE06-D3(BJ) single point, with a search for lower electronic states (136 atoms): 21 s on one H200."]}